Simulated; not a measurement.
{"formula": "Li3NiCoMnO6", "space_group": "C2", "property": "the optical frequencies, with the atoms that move in each", "method": {"name": "lattice dynamics at Γ, starting from the crystal as relaxed in AM05", "program": "VASP 6.6.1", "run_in": "AM05", "as_run": ["VASP calculated the vibrations at Γ from displacements in AM05, for the relaxed crystal, in its magnetic order and averaged over that order's domains."], "in_general": "The harmonic frequencies at the zone centre of the primitive cell are calculated in the ground state's own method and magnetic order, for a metal or an insulator. They leave out the longitudinal shift, anharmonicity and the rest of the zone, so they can't show that a crystal is stable. Against 15 or more crystals' measurements, r²SCAN's and HSE06's highest frequency was typically 2 or 3% off, more if soft. Our DFT code gives the force constants, or VASP the forces on displaced atoms, from which our own scripts take them. The scripts impose the crystal's symmetry and the acoustic sum rule, and find the modes.", "caveats": ["The real crystal has Ni, Co and Mn mixed on one site. This is an ordered model of it."]}, "notes": ["VASP calculated the vibrations at Γ from displacements in AM05, for the relaxed crystal, in its magnetic order and averaged over that order's domains."], "structure": {"cell": {"a": 4.921, "b": 8.557, "c": 4.991, "beta": 109.3}, "sites": [["Li", "2a", 0, 0, 0], ["Li", "2a", 0, 0.3295, 0], ["Li", "2a", 0, 0.6711, 0], ["Ni", "2b", 0, 0.165, 0.5], ["Co", "2b", 0, 0.8329, 0.5], ["Mn", "2b", 0, 0.5, 0.5], ["O", "4c", 0.2244, 0.6661, 0.7248], ["O", "4c", 0.25, 0.4903, 0.2777], ["O", "4c", 0.2475, 0.3416, 0.7202]], "relaxed_in": "AM05", "starting_structure": "a calculated one from the Materials Project"}, "values": {"lowest_optical_vibration_at_Γ_in_cm⁻¹": 182, "highest_vibration_at_Γ_without_the_longitudinal_shift_in_cm⁻¹": 573}, "notes_on_the_results": {"notes": ["Optical vibrations at Γ in cm⁻¹, each with the element that has the largest share of its kinetic energy: 182 (65% Ni), 211 (88% Li), 224 (91% Li), 250 (59% Ni), 251 (35% Mn), 264 (63% Ni), 289 (32% Li), 302 (41% Mn), 312 (71% Li), 325 (74% Li), 343 (88% Li), 360 (72% Li), 367 (75% Li), 370 (66% O), 376 (71% O), 384 (80% O), 384 (63% Li), 416 (54% Li), 432 (88% O), 433 (87% O), 440 (82% O), 457 (88% O), 466 (92% O), 480 (90% O), 484 (75% O), 486 (69% O), 496 (84% O), 507 (93% O), 517 (74% O), 518 (79% O), 533 (43% O), 536 (98% O), 573 (100% O). In a polar crystal these are the transverse frequencies.", "Each element's frequency in cm⁻¹, if one of its atoms moved in every primitive cell, all in step, with the other atoms held, as a root mean square over sites and directions: Li 337, Ni 243, Co 348, Mn 327 and O 446. The root mean square of all the frequencies at Γ, with the three acoustic ones as zero, is 390 cm⁻¹."]}, "run_times": {"this_calculation": ["VASP, AM05 forces in one displaced cell for Γ phonons, 72 runs (24 atoms, 224 k-points, spin-polarised): 20 to 40 min each on 16 vCPUs, summing to 30 h."]}}